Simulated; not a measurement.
{"property": "core-level binding energies and their shifts (XPS)", "surface": "bare NiSi(010), in the setting Pnma, whose b is the shortest axis", "species": "pyrrole (pyrrole), adsorbed whole. 2 of its C are each bonded to 1 Ni of the surface; 2 of its C are each bonded to 1 Si of the surface; its N is bonded to 1 Si of the surface.", "structure_from": "r²SCAN+rVV10 in our DFT code relaxed it, after a search with a learned potential. It's the lowest structure found in which the adsorbate stays whole, and its reactions, which may lead lower, weren't searched for. In that functional it lies at -1.84 eV from the clean slab and the free adsorbate.", "series": ["Core levels after adsorption of aromatic rings on bare NiSi(010), in the setting Pnma, whose b is the shortest axis, changing the ring", "Core levels after adsorption of pyrrole on bare silicides and aluminides, changing the compound"], "slab": "The slab was cut from the bulk crystal, with 5 atomic layers. The lowest 2 are held at the bulk's places. Here its cell has 40 Ni, 40 Si, 4 C, N and 5 H in all, on 1.13 nm², which makes 0.89 of the added species per nm². This five-layer slab takes a (1×2) distortion of up to 0.5 Å, which is calculated and not a measured one, and an adsorbate can change it. The clean face is metastable, as a rearranged form of a slab of 80 atoms lies about 0.1 eV lower in r²SCAN+rVV10.", "definition": "A binding energy is the energy that takes one electron out of that atom's core shell, with the other electrons relaxed and the nuclei held, as in the main line of an X-ray photoelectron spectrum (XPS). It counts from the Fermi level. For a shift from a gas, the clean face's work function is added. A shift is this line less the other, so that a positive one is a higher binding energy. Its initial-state part is the change in the depth of the shell's Kohn–Sham level without a hole, and its final-state part is the rest, which is negative where the hole is better screened. Satellites, multiplets and vibrations are left out.", "method": "Plane-wave PAW DFT in VASP 6.6.1, in r²SCAN, RPBE and PBEsol, all on that one structure, with a cutoff of 450 eV, real-space projectors, Gaussian smearing of 0.15 eV, a shifted 3×3 mesh, and the Coulomb kernel cut off across the vacuum. The PAW files are Ni, Si_GW, C, N_GW and H. Each energy is the difference of two self-consistent total energies, with and without the hole (ΔSCF). The hole is spherical and has no spin, and the rest of the core is frozen. The runs have no spin. The electron goes to the Fermi level. Our own classical correction, for a charge and its mirror image with the calculated dipole, takes out the repulsion of the hole's periodic images. Charges are Bader's, from critic2, and count the hole's own. They're only a rough guide to a shift, since a hole makes its atom's basin swell, and the border between two atoms of one element moves easily. So a species' gain of Bader electrons overstates what the hole draws from the slab, most of all where its atom is bonded to the surface. A bond here is a distance within about 0.4 Å of the sum of two covalent radii.", "scale": "The calculation gives only differences, so each functional is made to match one measured line of each element, which no shift depends on: N 1s at 405.52 eV in NH3 gas (as given by Jana and Herbert, 2023); C 1s at 290.84 eV in CH4 gas (as given by Wang and Chong, 2025); Ni 2p3/2 at 852.8 eV from the Fermi level in NiAl (as given by Hsu et al., 1988); Si 2p3/2 at 107.1 eV in SiH4 gas (our estimate from the 107.3 eV that Ozaki et al., 2016 give for Si 2p, which we take for the doublet's centre).", "known_errors": "Our lab check was on faces of metals, clean and with atoms or small molecules. r²SCAN missed 19 measured shifts of the substrate's own top atoms by 0.07 eV on average, or 20% of their mean size (RPBE by 0.06 eV and PBEsol by 0.06 eV), and by 0.1 at most, and had the right sign in 15 of the 15 of 0.2 eV or more. It missed 34 binding energies by 0.20 eV on average, or 0.05% (RPBE by 0.26 eV and PBEsol by 0.27 eV), and by 0.7 at most. In a change of those from one species or surface to another it missed by 0.29 eV, or 23% of the changes' mean size. That met our own marks. It had no case like this one, with such a species on this sort of substrate, so these values' errors may be larger. The scale of Ni is set in a metallic crystal, and carries over to other materials less well. On such scales r²SCAN's binding energies of gases were off from measurements by -0.1 to +0.1 eV for Sn, -1.2 to -0.3 eV for Ti, -1.1 to -0.3 eV for Cr, +0.3 to +0.4 eV for Fe and +0.2 to +0.9 eV for Co (at most 0.3%), and no other element was tested. A distance between such a line and another element's has that error too, and shifts between like compounds should be surer. On the molecules by which we chose the PAW files, r²SCAN's shifts differed on average from those of all-electron PySCF, whose whole core relaxes, by 0.04 eV for N (1%; 8 molecules; 0.02 eV in the final-state part alone), 0.05 eV for C (1%; 10 molecules; 0.03 eV in the final-state part alone), 0.08 eV for Ni (8%; 3 molecules; 0.23 eV in the final-state part alone) and 0.18 eV for Si (7%; 6 molecules; 0.11 eV in the final-state part alone). In tests on Al, Cu or Ru, a line moved by 0.02 eV on average and 0.07 at most with the holes twice as far apart, at the same coverage (6 holes, in PBEsol); by 0.01 eV on average and 0.02 at most with a finer k-mesh (6 holes, in PBEsol); by 0.04 eV on average and 0.14 at most with a cutoff of 600 eV and exact projectors (6 holes, in r²SCAN). At the top of a tall species the holes' distance moved one by 0.11 eV. No thicker slab of a metal was tested. No shift of a surface species from a free molecule was checked against measurements, and such a one also has the error of the face's vacuum level. The lines are for this coverage, and include the field of the species in the other cells. In three PBEsol tests outside metals, a quarter of the coverage moved a line by 0.14 to 0.37 eV, or 14 to 27% of the species' change to the vacuum level. A line also depends on its structure: bonds 0.02 Å shorter moved one molecule's Hf 4f by 0.22 eV.", "substrate": {"about": "Its own lines are of a hole in a supercell of 96 atoms of the bulk crystal, at the slab's calculated lattice. The scales' crystals have lattices of their own, so even a pure metal's line can differ a little from the one that sets its scale.", "binding_energy_eV": {"Ni 2p3/2": {"r²SCAN": 853.74, "RPBE": 853.68, "PBEsol": 853.66}, "Si 2p3/2": {"r²SCAN": 99.57, "RPBE": 99.68, "PBEsol": 99.77}}, "clean_face's_work_function_eV": {"r²SCAN": 4.72, "RPBE": 4.54, "PBEsol": 4.73}, "work_function_with_the_species_in_r²SCAN_eV": 3.67}, "lines": [{"line": "N 1s", "atom": "N1", "which_is": "N in pyrrole, bonded to H and 2 C, and to Si of the surface", "atoms_like_it_with_itself": 1, "bond_lengths_ang": {"H": [1.02], "C": [1.48, 1.54], "surface Si": [2.0]}, "height_over_the_clean_face's_outermost_heavy_atom_ang": 1.7, "binding_energy_eV": {"r²SCAN": 400.57, "RPBE": 400.55, "PBEsol": 400.65}, "shifts": [{"from": "free pyrrole's N bonded to H and 2 C", "eV": {"r²SCAN": -0.88, "RPBE": -1.0, "PBEsol": -0.87}, "initial-state_part_in_r²SCAN_eV": 2.05, "final-state_part_in_r²SCAN_eV": -2.93}], "in_r²SCAN": {"bader_charge_without_and_with_the_hole_e": [-1.29, -1.23], "species'_gain_of_bader_electrons_with_the_hole": 0.58, "correction_for_the_hole's_images_already_included_eV": -0.01}}, {"line": "C 1s", "atom": "C2", "which_is": "C in pyrrole, bonded to H, N and C, and to Si of the surface", "atoms_like_it_with_itself": 1, "bond_lengths_ang": {"H": [1.09], "N": [1.54], "C": [1.57], "surface Si": [1.93]}, "height_over_the_clean_face's_outermost_heavy_atom_ang": 1.6, "binding_energy_eV": {"r²SCAN": 285.41, "RPBE": 285.41, "PBEsol": 285.53}, "shifts": [{"from": "free pyrrole's C bonded to H, N and C", "eV": {"r²SCAN": -0.63, "RPBE": -0.72, "PBEsol": -0.58}, "initial-state_part_in_r²SCAN_eV": 2.0, "final-state_part_in_r²SCAN_eV": -2.63}], "in_r²SCAN": {"bader_charge_without_and_with_the_hole_e": [-0.37, -0.93], "species'_gain_of_bader_electrons_with_the_hole": 0.6, "correction_for_the_hole's_images_already_included_eV": -0.01}}, {"line": "C 1s", "atom": "C3", "which_is": "C in pyrrole, bonded to H and 2 C, and to Si of the surface", "atoms_like_it_with_itself": 1, "bond_lengths_ang": {"H": [1.1], "C": [1.5, 1.57], "surface Si": [2.02]}, "height_over_the_clean_face's_outermost_heavy_atom_ang": 1.7, "binding_energy_eV": {"r²SCAN": 284.52, "RPBE": 284.54, "PBEsol": 284.66}, "shifts": [{"from": "free pyrrole's C bonded to H and 2 C", "eV": {"r²SCAN": -0.65, "RPBE": -0.74, "PBEsol": -0.6}, "initial-state_part_in_r²SCAN_eV": 2.18, "final-state_part_in_r²SCAN_eV": -2.83}], "in_r²SCAN": {"bader_charge_without_and_with_the_hole_e": [-0.54, -1.19], "species'_gain_of_bader_electrons_with_the_hole": 0.63, "correction_for_the_hole's_images_already_included_eV": -0.01}}, {"line": "C 1s", "atom": "C4", "which_is": "C in pyrrole, bonded to H and 2 C, and to Ni of the surface", "atoms_like_it_with_itself": 1, "bond_lengths_ang": {"H": [1.08], "C": [1.38, 1.5], "surface Ni": [2.17]}, "height_over_the_clean_face's_outermost_heavy_atom_ang": 2.0, "binding_energy_eV": {"r²SCAN": 284.59, "RPBE": 284.59, "PBEsol": 284.71}, "shifts": [{"from": "free pyrrole's C bonded to H and 2 C", "eV": {"r²SCAN": -0.57, "RPBE": -0.69, "PBEsol": -0.54}, "initial-state_part_in_r²SCAN_eV": 2.55, "final-state_part_in_r²SCAN_eV": -3.12}], "in_r²SCAN": {"bader_charge_without_and_with_the_hole_e": [-0.05, -1.2], "species'_gain_of_bader_electrons_with_the_hole": 0.81, "correction_for_the_hole's_images_already_included_eV": -0.01}}, {"line": "C 1s", "atom": "C5", "which_is": "C in pyrrole, bonded to H, C and N, and to Ni of the surface", "atoms_like_it_with_itself": 1, "bond_lengths_ang": {"H": [1.08], "C": [1.38], "N": [1.48], "surface Ni": [2.05]}, "height_over_the_clean_face's_outermost_heavy_atom_ang": 2.1, "binding_energy_eV": {"r²SCAN": 285.45, "RPBE": 285.42, "PBEsol": 285.53}, "shifts": [{"from": "free pyrrole's C bonded to H, N and C", "eV": {"r²SCAN": -0.59, "RPBE": -0.71, "PBEsol": -0.58}, "initial-state_part_in_r²SCAN_eV": 2.28, "final-state_part_in_r²SCAN_eV": -2.87}], "in_r²SCAN": {"bader_charge_without_and_with_the_hole_e": [0.06, -0.9], "species'_gain_of_bader_electrons_with_the_hole": 0.78, "correction_for_the_hole's_images_already_included_eV": -0.01}}, {"line": "Ni 2p3/2", "atom": "Ni6", "which_is": "surface Ni bonded to 4 Si, and to 2 C of the species", "atoms_like_it_with_itself": 1, "bond_lengths_ang": {"Si": [2.27, 2.32, 2.36, 2.39], "species C": [2.05, 2.17]}, "height_over_the_clean_face's_outermost_heavy_atom_ang": 0.3, "binding_energy_eV": {"r²SCAN": 853.25, "RPBE": 853.21, "PBEsol": 853.2}, "shifts": [{"from": "the substrate's own line", "eV": {"r²SCAN": -0.49, "RPBE": -0.47, "PBEsol": -0.46}, "initial-state_part_in_r²SCAN_eV": -0.56, "final-state_part_in_r²SCAN_eV": 0.07}], "in_r²SCAN": {"bader_charge_without_and_with_the_hole_e": [-0.29, 0.03], "correction_for_the_hole's_images_already_included_eV": 0.0}}, {"line": "Si 2p3/2", "atom": "Si7", "which_is": "surface Si bonded to 4 Ni, and to N of the species", "atoms_like_it_with_itself": 1, "bond_lengths_ang": {"Ni": [2.28, 2.32, 2.34, 2.37], "species N": [2.0]}, "height_over_the_clean_face's_outermost_heavy_atom_ang": 0.0, "binding_energy_eV": {"r²SCAN": 99.83, "RPBE": 99.9, "PBEsol": 100.0}, "shifts": [{"from": "the substrate's own line", "eV": {"r²SCAN": 0.26, "RPBE": 0.22, "PBEsol": 0.24}, "initial-state_part_in_r²SCAN_eV": 0.3, "final-state_part_in_r²SCAN_eV": -0.04}], "in_r²SCAN": {"bader_charge_without_and_with_the_hole_e": [0.81, 0.1], "correction_for_the_hole's_images_already_included_eV": 0.0}}, {"line": "Si 2p3/2", "atom": "Si8", "which_is": "surface Si bonded to 4 Ni and Si, and to C of the species", "atoms_like_it_with_itself": 2, "bond_lengths_ang": {"Ni": [2.26, 2.34, 2.39, 2.4], "Si": [2.48], "species C": [1.93]}, "height_over_the_clean_face's_outermost_heavy_atom_ang": 0.0, "binding_energy_eV": {"r²SCAN": 99.27, "RPBE": 99.36, "PBEsol": 99.46}, "shifts": [{"from": "the substrate's own line", "eV": {"r²SCAN": -0.3, "RPBE": -0.32, "PBEsol": -0.3}, "initial-state_part_in_r²SCAN_eV": -0.41, "final-state_part_in_r²SCAN_eV": 0.11}], "in_r²SCAN": {"bader_charge_without_and_with_the_hole_e": [0.89, -0.01], "range_of_the_like_atoms'_initial-state_shifts_from_this_one_eV": [0.0, 0.18], "correction_for_the_hole's_images_already_included_eV": 0.0}}], "agreement_of_the_functionals": {"shifts_whose_sign_they_agree_on": 8, "shifts_whose_sign_they_disagree_on": 0, "their_mean_span": "0.10 eV, or 18% of the shifts' mean size"}, "clean_face's_top_atoms'_binding_energies_in_r²SCAN_eV": ["Si bonded to 4 Ni and Si, 0.0 Å deep: 98.99", "Ni bonded to 4 Si, 0.0 Å deep: 852.90", "Si bonded to 5 Ni, 0.0 Å deep: 99.49", "Ni bonded to 5 Si, 0.1 Å deep: 852.82", "Ni bonded to 6 Si, 1.4 Å deep: 853.49", "Si bonded to 6 Ni and Si, 1.7 Å deep: 99.35", "Ni bonded to 6 Si, 2.0 Å deep: 853.55"], "structure": {"about": "In Å, with z along the outward normal. The atoms with lines are numbered, and the rest of the species and the slab's nearest atoms follow.", "cell_ang": [[10.179, 0.0, 0.0], [0.0, 11.095, 0.0], [0.0, 0.0, 20.0]], "atoms": ["N1 0.00 0.00 0.00", "C2 -1.31 -0.80 -0.11", "C3 -2.48 0.24 -0.01", "C4 -1.77 1.53 0.28", "C5 -0.40 1.38 0.36", "Ni6 -0.71 2.28 -1.45", "Si7 0.85 0.58 -1.72", "Si8 -1.49 -1.88 -1.70", "H -3.12 -0.03 0.84", "H -2.29 2.37 0.72", "H 0.31 1.97 0.92", "H 0.61 -0.43 0.70", "H -1.33 -1.45 0.77", "Si -3.73 0.59 -1.56", "Ni -3.17 -3.40 -1.77", "Si 0.27 3.12 -3.32", "Ni -0.53 -0.36 -3.28", "Ni -3.03 -0.94 -3.20", "Ni 1.91 2.66 -1.85", "Si -1.44 4.50 -1.76", "Ni 2.01 -0.96 -3.09", "Si -2.05 1.34 -3.18", "Ni -0.65 -4.13 -1.83", "Si 0.37 -2.56 -3.18", "Ni -3.14 2.91 -1.86", "Si 2.98 1.19 -3.14", "Si -2.20 -4.42 -3.44", "Si 1.12 0.19 -4.92", "Si -1.46 -1.53 -4.98", "Si -4.67 -2.52 -3.20", "Ni -0.58 1.71 -4.98"]}, "run_times": ["the ground state of a slab in VASP, in PBEsol and then RPBE and then r²SCAN (90 atoms): 1,417 s on 16 vCPUs (Intel Xeon).", "a core hole of a slab in VASP, in PBEsol and then RPBE and then r²SCAN, 8 runs (90 atoms): 857 to 1,901 s each on 16 vCPUs (AMD EPYC, Intel Xeon)."]}